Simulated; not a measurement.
{"formula": "KYHgSe3", "space_group": "Cmcm", "property": "refractive index and optical absorption", "method": {"name": "r²SCAN+rVV10 by independent particles, moved to HSE06's gap, without excitons, local fields, phonons or spin–orbit coupling", "program": "dft", "known_error": "In our tests on 54 crystals with direct gaps over 1.2 eV, it missed the refractive index measured below the gap by 3% on average, while Abbe numbers were about a quarter too high, and absorption near the edge was often only half the measured."}, "notes": ["If p, d or f levels of Hg form a band edge, spin–orbit coupling mixes them, which can shrink the spread between polarisations.", "The onsets share the error of HSE06's gap. In our tests on 150 semiconductors to which it gave 1 to 4 eV, HSE06 missed the measured gap by 0.3 eV on average, and was up to about 1 eV too narrow in ionic ones.", "The remaining notes are on the crystal's structure and ground state.", "The gap in r²SCAN+rVV10 is typically 20 to 30% too narrow, by our tests.", "With spin–orbit coupling a gap in r²SCAN+rVV10 is usually too narrow, so it needn't be nearer the real one than the gap without."], "caution": "Some of these results are doubtful; see the notes after them.", "structure": {"cell": {"a": 4.201, "b": 14.551, "c": 11.001}, "sites": [["K", "4c", 0, 0.2518, 0.25], ["Y", "4a", 0, 0, 0], ["Hg", "4c", 0, 0.5457, 0.25], ["Se", "4c", 0, 0.9272, 0.25], ["Se", "8f", 0, 0.367, 0.5449]], "relaxed_in": "r²SCAN+rVV10", "starting_structure": "a calculated one from the Open Quantum Materials Database"}, "values": {"refractive_index_at_long_wavelengths": 2.48, "electronic_permittivity": 6.13, "refractive_index_at_589_nm": 2.72, "refractive_index_at_589_nm_by_polarisation": {"along a": 2.74, "along b": 2.59, "along c": 2.83}, "birefringence_at_long_wavelengths": 0.18, "birefringence_at_589_nm": 0.235, "abbe_number": null, "onset_of_direct_absorption_at_1_per_μm_eV": 2.31, "onset_above_band_gap_eV": 0.1, "onset_of_direct_absorption_at_10_per_μm_eV": 3.24, "direct_absorption_at_589_nm_per_μm": 0, "efficiency_of_an_ideal_solar_cell_0.5_μm_thick_by_direct_absorption_percent": 15.9}, "ground_state": {"method": "r²SCAN+rVV10", "program": "dft", "energy_above_hull_meV_per_atom": 41, "magnetic_order": "none"}, "notes_on_the_results": {"notes": ["Every transition is moved up by 0.51 eV, which makes the least direct gap 2.21 eV, as in HSE06. That is also its band gap.", "The transition across r²SCAN+rVV10's least direct gap, at Γ, is allowed: its Kane energy 2|p|²/m is 1.85 eV, as a mean over polarisations (5.6 along a, 0.00 along b and 0.00 along c). Another strong transition lies only 0.09 eV higher, and isn't counted.", "Some polarisation reaches 1 per μm at 2.23 eV, and at 2.42 eV all of them do, a spread of 0.19 eV. By axis, it is first reached at 2.23 eV along a, 2.32 eV along b and 2.42 eV along c.", "Up to 9 eV, the mean ε₂, smoothed by 0.1 eV, has peaks of 11 at 4.3 eV and 7.4 at 5.9 eV.", "The mean index rises by 0.2426 from 656 to 486 nm, for an Abbe number of 7.1, which doesn't count, since the crystal absorbs at or near those wavelengths.", "Sunlight (AM1.5G) offers 10.4 mA/cm² above the band gap of 2.21 eV, of which a film 500 nm thick on a mirror, with no reflection at its front, absorbs 9.1. With only the radiative loss of a perfect absorber with that gap, a film's efficiency would be 15.9%.", "Spin–orbit coupling, which is left out, narrows the least direct gap by 0.11 eV, and may move the onsets by as much. The absorption at 589 nm could then be much stronger."]}, "run_times": {"this_property": ["HSE06 single point with band energies (12 atoms, 24 k-points, bands at 2 k-points): 10 s on 16 vCPUs (AMD EPYC).", "r²SCAN+rVV10 single point with independent-particle optics (12 atoms, 81 k-points, 158 bands, k·p interpolation between the k-points): 39 s on 4 vCPUs (AMD EPYC).", "r²SCAN+rVV10 single point with independent-particle optics (12 atoms, 81 k-points, 1 k-point for the optics, 33 empty bands): 16 s on 4 vCPUs (AMD EPYC).", "Together these used 6.3 vCPU-minutes."]}}